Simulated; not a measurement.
{"material": "P6₃/m Si₃N₄(10-10) on Fm-3m VN(100), which rearranged", "what": "A dielectric film's permittivity, and the inverse capacitance of its ideal interface, calculated in r²SCAN+rVV10", "check_against_measurements": "The interface capacitance from this method failed its check against measurements, so it is only an ideal, abrupt interface's and shouldn't be taken for a real device's. On six measured capacitors it did worse than guessing, being about 60 m²/F too low for two of amorphous Al₂O₃, for which sapphire stood in, and from 7 too low to 9 too high for the others. The permittivities were far better than guessing, but also missed the bars that were set beforehand: the static one through a few crystals with soft modes, and the electronic one narrowly.", "cell": {"method": "Both lattices are from r²SCAN+rVV10 in VASP, and the electrode is strained to fit the film. This is the pair's smallest fit, whose faces needn't be those that would grow. The learned potential PET-MAD, with D3's dispersion, relaxed 32 placings and chose the endings and how the two lie. r²SCAN+rVV10 in our DFT code then relaxed the stack to 0.01 eV/Å, within any symmetry that it nearly had, and with the electrode's last 3 Å held where that potential left it. The DFT runs have no spin. It wasn't searched for unstable modes, and nothing tests whether the two would react.", "film": {"bulk_lattice_lengths_A": [7.597, 7.597, 2.903], "atoms": 112, "thickness_between_outer_atoms_A": 24.8, "plane_at_the_interface_before_relaxing": "2 N and 2 Si"}, "electrode": {"bulk_lattice_lengths_A": [4.099, 4.099, 4.099], "atoms": 50, "thickness_between_outer_atoms_A": 8.6, "plane_at_the_interface_before_relaxing": "5 V and 5 N", "strain_in_the_plane": "+4.8% and +0.1%"}, "shortest_distance_across": "1.70 Å, from the electrode's N to the film's Si"}, "warnings": ["Some of these results are doubtful; see the notes after them."], "with_frozen_ions": {"method": "r²SCAN+rVV10, with electrons and then holes drawn in by a charged sheet over the film. The ions are frozen.", "program": "our DFT code", "no_value": "The gate changed the filling of the film's own levels by more than our limit, which is 2% of the added carriers, with both electrons and holes. That says nothing of a real stack's leakage, since this functional's gaps are too narrow and the levels may belong to the film's cut faces."}, "bulk_crystal": {"method": "The dielectric response of the film's bulk crystal in r²SCAN+rVV10, along the film's normal, at 0 K and in a fixed cell", "program": "our DFT code", "known_error": "Against measurements, the electronic value was 5% too high on average (41 crystals). The static one was a median of 5% off (43), but up to 60% too high where a mode is soft, and over three times too high in rutile.", "pressure_at_this_lattice_GPa": 0.1, "static_permittivity": 7.77, "electronic_permittivity": 4.01}, "structure": {"about": "As relaxed above. The first 112 atoms are the film's.", "cell_in_the_plane_A": [[2.903, 0.0], [0.0, 15.194]], "symbols": "Si N N N Si Si N N Si Si N N N Si Si N N N Si Si N N Si Si N N N Si Si N N N Si Si N N Si Si N N N Si Si N N N Si Si N N Si Si N N N Si Si N N N Si Si N N Si Si N N N Si Si N N N Si Si N N Si Si N N N Si Si N N N Si Si N N Si Si N N N Si Si N N N Si Si N N Si Si N N N Si V N V N V N V N V N V N V N V N V N V N V N V N V N V N V N V N V N V N V N V N V N V N V N V N V N", "positions_A": "0.73 3.14 40.21; 2.18 7.20 40.57; 2.18 2.46 40.69; 0.73 4.79 39.99; 2.18 5.79 39.77; 2.18 0.95 39.70; 0.73 1.49 38.73; 2.18 6.13 38.05; 0.73 6.20 37.15; 0.73 1.63 36.94; 2.18 2.48 36.50; 0.73 4.83 36.10; 0.73 0.06 36.20; 2.18 4.01 35.67; 0.73 7.42 34.48; 2.18 3.80 33.96; 2.18 6.60 33.99; 0.73 1.40 33.74; 2.18 2.22 33.28; 2.18 5.21 32.95; 0.73 5.24 31.99; 2.18 2.41 31.56; 0.73 2.44 30.61; 0.73 5.42 30.26; 2.18 6.25 29.81; 0.73 1.04 29.60; 0.73 3.83 29.58; 2.18 0.22 29.11; 0.73 3.62 27.86; 2.18 7.64 27.39; 2.18 2.80 27.37; 0.73 5.20 27.15; 2.18 6.05 26.71; 2.18 1.39 26.37; 0.73 1.39 25.43; 2.18 6.28 25.00; 0.73 6.30 24.05; 0.73 1.58 23.71; 2.18 2.43 23.29; 0.73 4.84 23.10; 0.73 0.00 23.03; 2.18 4.02 22.62; 0.73 7.46 21.28; 2.18 3.81 20.92; 2.18 6.62 20.84; 0.73 1.39 20.66; 2.18 2.23 20.23; 2.18 5.18 19.90; 0.73 5.19 18.97; 2.18 2.41 18.51; 0.73 2.56 17.57; 0.73 5.43 17.28; 2.18 6.33 16.92; 0.73 1.32 16.34; 0.73 3.91 16.54; 2.18 0.47 15.92; 0.73 10.74 40.21; 2.18 14.80 40.57; 2.18 10.06 40.69; 0.73 12.39 39.98; 2.18 13.39 39.77; 2.18 8.55 39.70; 0.73 9.08 38.73; 2.18 13.74 38.05; 0.73 13.81 37.15; 0.73 9.22 36.95; 2.18 10.07 36.51; 0.73 12.43 36.12; 0.73 7.65 36.20; 2.18 11.61 35.68; 0.73 15.02 34.48; 2.18 11.40 33.97; 2.18 14.20 33.99; 0.73 8.99 33.76; 2.18 9.82 33.29; 2.18 12.80 32.96; 0.73 12.83 32.01; 2.18 10.00 31.58; 0.73 10.03 30.63; 0.73 13.01 30.29; 2.18 13.84 29.83; 0.73 8.64 29.60; 0.73 11.42 29.61; 2.18 7.84 29.10; 0.73 11.21 27.89; 2.18 15.20 27.40; 2.18 10.40 27.39; 0.73 12.78 27.19; 2.18 13.61 26.72; 2.18 9.02 26.35; 0.73 9.07 25.39; 2.18 13.75 24.99; 0.73 13.79 24.04; 0.73 9.25 23.67; 2.18 10.07 23.19; 0.73 12.44 22.95; 0.73 7.67 22.99; 2.18 11.63 22.44; 0.73 14.98 21.31; 2.18 11.42 20.71; 2.18 14.19 20.79; 0.73 8.99 20.45; 2.18 9.84 19.98; 2.18 12.83 19.71; 0.73 12.89 18.76; 2.18 10.06 18.24; 0.73 10.22 17.26; 0.73 13.15 17.03; 2.18 14.09 16.67; 0.73 8.71 16.24; 0.73 11.61 16.27; 2.18 7.77 16.02; 0.73 2.46 6.22; 2.18 0.94 6.00; 2.18 0.94 8.02; 0.73 2.46 8.10; 0.73 2.55 10.41; 2.18 1.09 10.15; 2.18 1.03 12.20; 0.73 2.44 12.59; 0.73 3.36 14.65; 2.18 0.35 14.22; 0.73 14.62 6.22; 2.18 13.10 6.00; 2.18 13.10 8.02; 0.73 14.62 8.10; 0.73 14.85 10.12; 2.18 13.24 10.04; 2.18 12.86 11.99; 0.73 14.63 12.01; 0.73 14.24 13.77; 2.18 12.93 14.08; 0.73 11.58 6.22; 2.18 10.06 6.00; 2.18 10.06 8.02; 0.73 11.58 8.10; 0.73 11.82 10.12; 2.18 10.15 10.07; 2.18 9.95 12.14; 0.73 11.47 12.07; 0.73 11.60 14.21; 2.18 10.17 14.16; 0.73 8.54 6.22; 2.18 7.02 6.00; 2.18 7.02 8.02; 0.73 8.54 8.10; 0.73 8.72 10.02; 2.18 7.06 10.08; 2.18 7.05 12.06; 0.73 8.51 12.01; 0.73 8.91 13.92; 2.18 7.30 14.34; 0.73 5.50 6.22; 2.18 3.98 6.00; 2.18 3.98 8.02; 0.73 5.50 8.10; 0.73 5.61 10.17; 2.18 3.99 10.17; 2.18 3.76 12.16; 0.73 5.53 12.04; 0.73 5.85 13.86; 2.18 4.44 14.19"}, "notes_on_the_results": {"warnings": ["The electrode's bonds have changed by 0.17 Å rms since it was joined, so it may no longer have the named structure."]}, "run_times": ["structure search with the learned potential PET-MAD and D3 (162 atoms): 563 s on 16 vCPUs (AMD EPYC).", "r²SCAN+rVV10 relaxation of the stack in our DFT code (162 atoms): 892 s on 16 vCPUs (AMD EPYC).", "r²SCAN+rVV10 gating of the stack with frozen ions in our DFT code, 2 runs (162 atoms): 761 to 768 s each on 16 vCPUs (AMD EPYC).", "r²SCAN+rVV10 dielectric response of the bulk crystal in our DFT code (14 atoms): 41 s on 16 vCPUs (AMD EPYC)."]}